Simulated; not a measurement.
{"material": "amorphous Ti₆₆Ga₃₄ oxide", "family": "optical oxide films and glasses", "design": {"base": "Ti", "second": "Ga", "second_percent": 34, "third": null, "third_percent": 0, "fourth": null, "fourth_percent": 0}, "nominal_atomic_percent": {"Ga": 12.01, "O": 64.66, "Ti": 23.32}, "method": "One cell of this glass, which learned potentials quenched from the melt and DFT then relaxed. One cell's values scatter about the glass's. Springs kept the hot anions from pairing. So fast a quench leaves more disorder than a real glass has, and the composition may really crystallise or unmix. VASP then calculated the cells in r²SCAN+rVV10 at one k-point, without spin. A cell counts as relaxed if no force is over 0.15 eV/Å. A learned potential proposes how the ions follow a strain or a field, and directions in which it slides are pinned. That can leave one cell's modulus a fifth too high. The moduli are Voigt's averages, an upper bound. Neighbours are counted within 1.32 times the cation's usual distance to its three nearest anions, and their means are over the cations. The mean bond length averages each kind of bond's median. The formation energy is from the elements' crystals and molecules, whose runs had their own cutoff and k-meshes, with no correction. The electrons' responses are plain r²SCAN's. The spectrum is of independent electrons on a finer mesh, with the empty bands raised by HSE06's shift. Tauc's line is fitted where α is 30,000 to 200,000 per cm, and no gap is given where it ends well below the cells' lowest transitions. The index is at 633 nm, from ε∞ in a finite field, with that spectrum's dispersion.", "check_against_measurements": {"summary": "Against measurements on dense films and bulk glasses of oxides and oxynitrides, this method's mean error, and its root-mean-square error in a change, were: density 1% low and 5% (45 cases); Young's modulus 18% low and 21% (29 cases); index 1% high and 3% (34 cases); dielectric constant κ 3% low and 37% (76 cases); Tauc gap 13% low and 23% (31 cases, and 1 with no value). Over amorphous materials of all sorts, they were 1% high and 2% for 50 bond lengths, and 1% high and 13% for 53 coordination numbers. No formation energy or thermal conductivity was compared.", "properties": {"density": {"bar": "met", "least_change_taken_as_resolved": "12%"}, "Young's modulus": {"bar": "missed, with an error in a change of 21% (23% among films), against a bar of 11% and 64% for predicting no change", "least_change_taken_as_resolved": "26%"}, "refractive index": {"bar": "missed, with an error in a change of 4.1% among films, against a bar of 3.5% and 19% for predicting no change", "least_change_taken_as_resolved": "7%"}, "dielectric constant κ": {"bar": "missed, with an error in a change of 37% (45% among films), against a bar of 15% and 90% for predicting no change", "least_change_taken_as_resolved": "57%"}, "Tauc gap": {"bar": "missed, with an error in a change of 23%, against a bar of 9% and 39% for predicting no change", "least_change_taken_as_resolved": "26%"}, "mean bond length": {"bar": "missed, with an error in a change of 2.7% among films, against a bar of 2% and 22% for predicting no change", "least_change_taken_as_resolved": "4%"}, "mean coordination number": {"bar": "missed, with an error in a change of 13% (15% among films), against a bar of 10% and 69% for predicting no change", "least_change_taken_as_resolved": "17%"}}}, "atoms_in_the_cell": {"Ga": 12, "O": 66, "Ti": 24}, "density_g_per_cm3": 4.221, "youngs_modulus_gpa": 112.503, "mean_coordination": 5.167, "mean_bond_length_angstrom": 1.919, "formation_energy_ev_per_atom": -2.907, "static_dielectric_constant": 19.675, "refractive_index": 2.203, "tauc_gap_ev": 4.165, "bulk_modulus_gpa": 93.539, "shear_modulus_gpa": 43.286, "electronic_dielectric_constant": 4.614, "hse06_gap_between_levels_at_gamma_ev": 4.334, "failures": [], "structure_from_the_learned_potential": {"cubic_cell_side_angstrom": 10.613, "positions_angstrom": {"Ga": [[2.826, 8.883, 9.206], [4.542, 8.171, 6.897], [10.04, 8.069, 0.616], [8.853, 0.31, 0.375], [7.08, 4.849, 8.941], [8.902, 2.773, 5.46], [6.128, 5.957, 0.769], [8.842, 2.056, 8.451], [7.085, 4.128, 3.309], [7.361, 8.935, 5.695], [5.407, 4.873, 5.864], [3.582, 10.323, 4.488]], "O": [[1.614, 3.498, 5.983], [7.4, 2.478, 4.384], [9.337, 6.047, 3.256], [7.868, 2.256, 6.875], [5.029, 2.938, 5.838], [3.519, 3.308, 1.041], [7.084, 6.48, 9.905], [8.227, 3.66, 1.967], [6.142, 4.225, 0.014], [1.332, 6.368, 4.283], [7.781, 0.17, 1.852], [8.475, 7.977, 1.581], [5.372, 0.377, 4.578], [9.592, 4.427, 5.857], [10.28, 6.73, 6.51], [4.904, 6.624, 5.932], [2.794, 10.074, 2.835], [3.376, 9.657, 7.436], [6.233, 8.801, 7.147], [2.361, 6.27, 6.387], [6.723, 9.193, 9.713], [3.692, 8.619, 5.207], [5.35, 9.148, 1.741], [2.787, 8.651, 0.432], [0.717, 1.561, 2.732], [2.185, 0.639, 5.313], [10.293, 1.628, 5.106], [2.345, 5.12, 2.147], [8.293, 0.457, 9.181], [0.72, 7.122, 1.516], [10.554, 2.126, 7.797], [0.024, 9.742, 3.63], [4.274, 10.468, 9.886], [6.811, 8.833, 3.81], [0.14, 4.484, 1.057], [3.874, 7.369, 8.491], [0.814, 4.984, 7.916], [1.622, 2.874, 9.795], [4.089, 5.073, 4.324], [9.447, 7.886, 9.464], [4.354, 2.386, 9.591], [2.246, 5.717, 10.186], [0.391, 9.678, 6.675], [5.7, 1.144, 7.581], [9.76, 1.897, 0.32], [3.26, 4.315, 8.004], [8.644, 8.688, 7.338], [6.498, 1.538, 10.458], [8.526, 3.726, 9.351], [4.993, 0.977, 1.843], [1.66, 10.519, 9.031], [0.546, 4.051, 3.858], [5.51, 3.525, 2.519], [6.729, 5.975, 2.502], [2.78, 1.788, 7.695], [5.812, 4.264, 7.742], [8.306, 7.472, 5.016], [1.374, 7.768, 8.586], [3.034, 2.546, 3.703], [2.301, 0.722, 0.81], [7.698, 6.145, 7.57], [8.262, 10.512, 5.36], [10.394, 9.893, 0.817], [4.432, 6.44, 0.754], [3.325, 7.4, 2.962], [7.084, 4.979, 5.017]], "Ti": [[2.016, 0.122, 7.107], [7.593, 7.978, 8.74], [1.339, 3.249, 7.859], [6.148, 0.29, 9.224], [2.857, 6.968, 1.275], [6.333, 10.344, 2.726], [10.054, 10.415, 5.162], [4.488, 2.91, 7.869], [1.019, 10.561, 2.186], [10.394, 8.109, 7.697], [3.947, 10.152, 1.233], [3.728, 3.943, 2.905], [9.234, 3.529, 0.554], [0.378, 5.697, 2.756], [1.936, 4.22, 0.455], [8.49, 5.949, 5.994], [2.679, 1.257, 9.783], [5.335, 2.708, 0.716], [3.299, 6.828, 4.664], [7.869, 7.327, 3.075], [6.272, 1.63, 5.74], [2.51, 6.046, 8.243], [1.305, 2.472, 4.298], [0.833, 5.233, 5.752]]}}, "structure_relaxed_by_dft": {"cubic_cell_side_angstrom": 10.616, "positions_angstrom": {"Ga": [[2.825, 8.896, 9.21], [4.536, 8.186, 6.893], [10.047, 8.072, 0.613], [8.848, 0.31, 0.38], [7.092, 4.854, 8.946], [8.902, 2.775, 5.465], [6.133, 5.961, 0.773], [8.852, 2.055, 8.461], [7.085, 4.117, 3.318], [7.369, 8.941, 5.701], [5.401, 4.876, 5.866], [3.569, 10.337, 4.492]], "O": [[1.617, 3.495, 5.984], [7.39, 2.471, 4.394], [9.34, 6.048, 3.257], [7.863, 2.263, 6.886], [5.022, 2.93, 5.851], [3.518, 3.304, 1.042], [7.1, 6.498, 9.916], [8.232, 3.655, 1.97], [6.152, 4.227, 0.006], [1.337, 6.383, 4.277], [7.779, 0.17, 1.866], [8.477, 7.968, 1.578], [5.364, 0.374, 4.583], [9.6, 4.434, 5.842], [10.294, 6.731, 6.491], [4.911, 6.641, 5.914], [2.792, 10.073, 2.834], [3.379, 9.679, 7.442], [6.238, 8.808, 7.163], [2.368, 6.247, 6.388], [6.718, 9.196, 9.721], [3.659, 8.623, 5.211], [5.357, 9.149, 1.741], [2.778, 8.659, 0.439], [0.715, 1.568, 2.735], [2.165, 0.651, 5.326], [10.296, 1.631, 5.101], [2.351, 5.13, 2.138], [8.29, 0.447, 9.181], [0.724, 7.116, 1.515], [10.569, 2.108, 7.794], [0.042, 9.762, 3.638], [4.271, 10.472, 9.897], [6.809, 8.829, 3.815], [0.142, 4.482, 1.067], [3.872, 7.367, 8.487], [0.808, 4.985, 7.926], [1.633, 2.887, 9.791], [4.066, 5.056, 4.34], [9.456, 7.895, 9.457], [4.371, 2.39, 9.588], [2.236, 5.72, 10.186], [0.394, 9.68, 6.681], [5.706, 1.135, 7.581], [9.758, 1.902, 0.31], [3.261, 4.32, 8.007], [8.652, 8.684, 7.331], [6.507, 1.539, 10.464], [8.545, 3.731, 9.351], [4.993, 0.975, 1.843], [1.657, 10.536, 9.042], [0.574, 4.06, 3.862], [5.507, 3.525, 2.515], [6.727, 5.972, 2.513], [2.788, 1.792, 7.705], [5.809, 4.275, 7.745], [8.317, 7.474, 5.013], [1.378, 7.768, 8.575], [3.042, 2.523, 3.692], [2.301, 0.732, 0.813], [7.709, 6.148, 7.579], [8.266, 10.527, 5.361], [10.398, 9.901, 0.818], [4.431, 6.436, 0.727], [3.357, 7.391, 2.956], [7.086, 4.986, 5.024]], "Ti": [[2.001, 0.131, 7.128], [7.6, 7.985, 8.749], [1.339, 3.253, 7.855], [6.151, 0.284, 9.224], [2.865, 6.968, 1.279], [6.325, 10.346, 2.736], [10.061, 10.422, 5.172], [4.479, 2.925, 7.86], [1.017, 10.571, 2.186], [10.398, 8.106, 7.689], [3.946, 10.152, 1.238], [3.726, 3.935, 2.901], [9.239, 3.538, 0.557], [0.378, 5.693, 2.754], [1.935, 4.221, 0.456], [8.497, 5.954, 5.996], [2.697, 1.272, 9.797], [5.337, 2.703, 0.706], [3.301, 6.826, 4.663], [7.866, 7.325, 3.081], [6.271, 1.618, 5.755], [2.502, 6.053, 8.254], [1.316, 2.466, 4.309], [0.842, 5.238, 5.737]]}}, "run_times": ["melt and quench on the learned potential PET-MAD-S 1.6 (with VASP's single points, to correct its pressure), 6 runs (99 to 102 atoms): 6,420 to 7,849 s each on 4 vCPUs (AMD EPYC).", "r²SCAN+rVV10 relaxation in VASP, 6 runs (99 to 102 atoms): 521 to 1,984 s each on 16 vCPUs (AMD EPYC, Intel Xeon).", "r²SCAN response to a field in VASP, 4 runs (99 to 102 atoms): 1,082 to 2,338 s each on 16 vCPUs (AMD EPYC, Intel Xeon).", "r²SCAN+rVV10 force constants in VASP, 4 runs (99 to 102 atoms): 1,449 to 1,934 s each on 16 vCPUs (AMD EPYC).", "r²SCAN+rVV10 elastic constants in VASP, 6 runs (99 to 102 atoms): 1,575 to 4,226 s each on 16 vCPUs (AMD EPYC).", "HSE06 levels in VASP, 4 runs (99 to 102 atoms): 199 to 233 s each on 16 vCPUs (AMD EPYC, Intel Xeon).", "r²SCAN optical spectrum in VASP, 4 runs (99 to 102 atoms): 656 to 1,085 s each on 16 vCPUs (AMD EPYC, Intel Xeon)."]}